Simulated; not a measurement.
{"formula": "NiCoCrO4", "space_group": "P4_122", "property": "Bader charges", "method": {"name": "r²SCAN+U (U = 2.4 eV on Ni, 2.3 eV on Co and 1 eV on Cr), with Bader's analysis of the density", "program": "our DFT code", "known_error": "In our tests on over 100 crystals, our DFT code's and VASP's mean charges of an element differed by 0.01 e in the median, and by about 0.3 e at most, in perchlorates, where our DFT code's match a calculation with all the electrons."}, "notes": ["A Bader charge is not an oxidation state: in a salt it's usually smaller, and in an alloy it also counts how the atoms share the space.", "Our own script averages the atoms' charges, and gives any maximum of the density on a bond between two like atoms of a non-metal or metalloid to those atoms.", "The remaining notes are on the crystal's structure and ground state.", "In our tests on oxides, the gap in r²SCAN with a U missed measured ones by 0.5 eV on average, and was about as often too wide as too narrow.", "r²SCAN+U can choose the wrong magnetic order, or give one to a crystal that really has none."], "structure": {"cell": {"a": 5.816, "c": 8.346}, "sites": [["Ni", "4a", 0, 0.251, 0], ["Co", "4c", 0.2453, 0.2453, 0.375], ["Cr", "4b", 0.5, 0.249, 0], ["O", "8d", 0.0134, 0.2574, 0.7544], ["O", "8d", 0.2591, 0.4886, 0.9872]], "relaxed_in": "r²SCAN+U (U = 2.4 eV on Ni, 2.3 eV on Co and 1 eV on Cr)", "starting_structure": "a calculated one from the Open Quantum Materials Database"}, "values": {"mean_charges_e": {"Ni": 1.34, "Co": 1.61, "Cr": 1.89, "O": -1.21}, "mean_basin_volumes_Å3": {"Ni": 8.2, "Co": 9.8, "Cr": 7.3, "O": 11.3}}, "ground_state": {"method": "r²SCAN+U", "program": "our DFT code", "energy_above_hull_meV_per_atom": 22, "magnetic_order": "ferrimagnetic"}, "run_times": {"this_property": ["Our DFT code, r²SCAN+U single point with Bader charges (28 atoms, 288 k-points, spin-polarised): 2.7 min on 16 vCPUs (AMD EPYC)."]}}